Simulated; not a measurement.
{"formula": "YFe2Ga", "space_group": "Pmma", "property": "electric field gradients and quadrupole couplings", "method": {"name": "r²SCAN", "program": "dft", "known_error": "In our tests on 74 crystals, none a known magnet or with a U, 83 quadrupole couplings lay typically 10% from the measured ones, but small ones can be far off, and in four salts with nearly degenerate d orbitals Fe's Mössbauer splittings were mostly 1.6 to 3 times too large."}, "notes": ["The gradients are for atoms at rest. Vzz is the tensor's principal value of largest size. A coupling is the size of eQVzz/h, for the isotope's tabulated quadrupole moment Q (Stone, IAEA, INDC(NDS)-0833, 2021). A site's number counts its element's sites in the structure's order.", "The gradients are those of the magnetic state, whose order, uneven filling of the orbitals or slight distortion can give a site a gradient or an asymmetry that the structure's symmetry forbids. Where it makes a site's atoms differ, the largest is given. An NQR line leaves out the hyperfine field of that order, which would split it.", "The remaining notes are on the crystal's structure and ground state.", "r²SCAN puts the magnetic metals Cr, Fe and Co too low in energy beside many of their compounds, so one that has been made can seem unstable, most of all where that element is among its competing phases.", "r²SCAN can give a metal moments that are too large, or that the real one lacks, and can choose the wrong order."], "caution": "Some of these results are doubtful; see the notes after them.", "structure": {"cell": {"a": 5.022, "b": 3.951, "c": 6.903}, "sites": [["Y", "2e", 0.25, 0, 0.3181], ["Fe", "2b", 0, 0.5, 0], ["Fe", "2e", 0.25, 0, 0.9038], ["Ga", "2f", 0.25, 0.5, 0.6732]], "relaxed_in": "r²SCAN", "starting_structure": "a calculated one, made by putting other elements into a structure from the Materials Project or the Crystallography Open Database and relaxing it with the learned potential PET-OMat"}, "values": {"sites": {"Y": {"Vzz_1e21_V_per_m2": -3.77, "asymmetry": 0.71}, "Fe1": {"Vzz_1e21_V_per_m2": 7.4, "asymmetry": 0.18}, "Fe2": {"Vzz_1e21_V_per_m2": -6.49, "asymmetry": 0.95}, "Ga": {"Vzz_1e21_V_per_m2": 4.54, "asymmetry": 0.22, "Vzz_axis": "along a", "isotope": "69Ga", "quadrupole_coupling_size_MHz": 18.8, "highest_NQR_line_MHz": 9.46}}}, "ground_state": {"method": "r²SCAN", "program": "dft", "energy_above_hull_meV_per_atom": 87, "magnetic_order": "ferromagnetic"}, "notes_on_the_results": {"notes": ["By Löwdin's projections, Ga's p orbital along the axis of Vzz holds 0.83 electrons, and the two across it 0.90 each on average. These counts move charge from anions to cations, so they compare only between sites with like neighbours, and to about 0.03 electron. In our tests an imbalance of under 0.2 electron followed the gradient poorly.", "At Y, Fe1 and Fe2, a coarser mesh of k-points may change the gradient by up to a quarter, or by 0.04 × 10²¹ V/m² where it is small.", "Where the asymmetry is near 1, Vzz's sign and axis say little."]}, "run_times": {"this_property": ["r²SCAN single point with electric field gradients, 2 runs (8 atoms, spin-polarised): 49 s (1,344 k-points) and 83 s (2,880 k-points) on 16 vCPUs (AMD EPYC).", "r²SCAN single point (8 atoms, 660 k-points, spin-polarised): 29 s on 16 vCPUs (AMD EPYC).", "Together these used 43 vCPU-minutes."]}}